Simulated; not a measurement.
{"formula": "Cs2CaNiCl6", "space_group": "R-3m", "property": "Bader charges", "method": {"name": "r²SCAN+U+rVV10 (U = 2.4 eV on Ni), with Bader's analysis of the density", "program": "our DFT code", "known_error": "In our tests on over 100 crystals, our DFT code's and VASP's mean charges of an element differed by 0.01 e in the median, and by about 0.3 e at most, in perchlorates, where our DFT code's match a calculation with all the electrons."}, "notes": ["Sites are numbered by element in the order of the structure's list, and are given only where an element's atoms differ by 0.05 e or more.", "A Bader charge is not an oxidation state: in a salt it's usually smaller, and in an alloy it also counts how the atoms share the space.", "Our own script averages the atoms' charges, and gives any maximum of the density on a bond between two like atoms of a non-metal or metalloid to those atoms.", "The remaining notes are on the crystal's structure and ground state.", "In our tests on five chlorides and bromides, the gap in r²SCAN with a U was up to 1.5 eV too narrow.", "r²SCAN+U+rVV10 can choose the wrong magnetic order, or give one to a crystal that really has none."], "caution": "The crystal's structure or ground state is in some doubt; see the notes after the results.", "structure": {"cell": {"a": 7.287, "c": 36.366}, "sites": [["Cs", "6c", 0, 0, 0.1271], ["Cs", "6c", 0, 0, 0.2889], ["Ca", "6c", 0, 0, 0.4115], ["Ni", "3a", 0, 0, 0], ["Ni", "3b", 0, 0, 0.5], ["Cl", "18h", 0.1581, 0.8419, 0.4612], ["Cl", "18h", 0.1561, 0.8439, 0.0384]], "relaxed_in": "r²SCAN+U+rVV10 (U = 2.4 eV on Ni)", "starting_structure": "a calculated one from the Alexandria database"}, "values": {"mean_charges_e": {"Cs": 0.88, "Ca": 1.57, "Ni": 1.19, "Cl": -0.75}, "charges_of_unlike_sites_e": {"Ni1": 1.22, "Ni2": 1.15}, "mean_basin_volumes_Å3": {"Cs": 36.8, "Ca": 12.5, "Ni": 10.2, "Cl": 30.4}}, "ground_state": {"method": "r²SCAN+U+rVV10", "program": "our DFT code", "energy_above_hull_meV_per_atom": 24, "magnetic_order": "antiferromagnetic", "kind_of_order_is_decided_in_this_method": false}, "notes_on_the_results": {"notes": ["The remaining notes are on the crystal's structure and ground state.", "The magnetic order is undecided, since the lowest states are too close to rank with confidence. The spins lie 7.3 Å or more apart and hardly couple, so they would be paramagnetic at all but the lowest temperatures."]}, "run_times": {"this_property": ["Our DFT code, r²SCAN+U+rVV10 single point with Bader charges (40 atoms, 50 k-points, spin-polarised): 1.7 min on 16 vCPUs (Intel Xeon)."]}}